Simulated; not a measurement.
{"formula": "VCo7", "space_group": "Fm-3m", "property": "relaxed structure and formation energy", "method": {"name": "r²SCAN", "program": "dft", "known_error": "On magnetic metals in our tests, it missed measured formation enthalpies by 0.08 eV per atom and volumes by 2% on average. Its competing phases and elements may have used any of our builds. Put on one zero, their energies agreed within 0.13 meV per atom in nine of ten, but about one magnetic run in fifty ended in another state."}, "notes": ["A learned potential took the relaxation's first steps, and DFT finished it. No distortion of lower symmetry was looked for, except any that an order of spins or orbitals brings, so the crystal may be unstable against one.", "The hull is built from a list of measured and predicted phases of these elements, in the same method. Most of those were relaxed by a learned potential and then loosely by DFT, which in a few left the potential's cell as it was.", "In our tests the cohesive energies of 22 transition metals missed by 0.4 eV per atom on average, and a compound carries its elements' errors in proportion.", "The states at the Fermi level are averaged over about 0.1 eV.", "A label such as Co1 counts that element's sites, in the structure's order.", "The formation energy is relative to bcc V and ferromagnetic fcc Co (lower in r²SCAN than its usual form).", "Our list of phases has no other structure of this formula, so none was compared.", "r²SCAN puts the magnetic metals Cr, Fe and Co too low in energy beside many of their compounds, so one that has been made can seem unstable, most of all where that element is among its competing phases. In our tests, the formation energies of CoSb, Co₂P, Zr₂Co, HfCo₂, FeGe, FeSi and Cr₃Si lay about 0.1 to 0.2 eV per atom above measured ones, but those of Pt's alloys with Cr or Fe (CrPt₃, FePt, FePt₃ and Fe₃Pt) lay about as far below.", "r²SCAN can give a metal moments that are too large, or that the real one lacks, and can choose the wrong order."], "values": {"formation_energy_eV_per_atom": 0.022, "energy_above_hull_meV_per_atom": 61, "cohesive_energy_eV_per_atom": 4.7, "band_gap_eV": 0.0, "states_at_fermi_level_per_eV_per_atom": 0.74, "unenhanced_sommerfeld_coefficient_mJ_per_K2_per_mol_of_atoms": 1.75, "density_g_per_cm3": 8.73, "volume_Å3_per_atom": 11.02, "magnetic_order": "ferrimagnetic", "kind_of_order_is_decided_in_this_method": true, "net_moment_μB_per_formula_unit": 9.74, "dimensions_of_bonding": 3, "is_polar": false, "nearest_neighbours_Å": {"Co–Co": 2.5, "V–Co": 2.5}, "neighbours": {"V": "12 Co at 2.50 Å [cuboctahedron]", "Co1": "12 Co at 2.50 Å [cuboctahedron]", "Co2": "2 V at 2.50 Å and 10 Co at 2.50 Å [cuboctahedron]"}, "lowest_mixture_of_other_formulas": [{"formula": "Co", "share_of_atoms": 0.75}, {"formula": "VCo", "space_group": "Pm-3m", "share_of_atoms": 0.25, "formation_energy_eV_per_atom": -0.155, "structure_is_from": "the Materials Project"}], "energy_above_that_mixture_meV_per_atom": 61}, "structure": {"cell": {"a": 7.064}, "sites": [["V", "4a", 0, 0, 0], ["Co", "4b", 0.5, 0.5, 0.5], ["Co", "24d", 0, 0.25, 0.25]], "relaxed_in": "r²SCAN", "before_relaxation": {"source": "a calculated one from the Alexandria database", "space_group": "Fm-3m", "cell": {"a": 7.067}, "sites": [["V", "4a", 0, 0, 0], ["Co", "4b", 0.5, 0.5, 0.5], ["Co", "24d", 0, 0.25, 0.25]]}}, "run_times": {"relaxation_and_ground_state": ["The learned potential PET-OMat, first guess at the structure, which DFT may not use (8 atoms): 8 s on 4 vCPUs (AMD EPYC).", "r²SCAN single point, 2 runs (8 atoms, spin-polarised): 28 s (5×5×5 k-mesh) and 39 s (7×7×7 k-mesh, light settings) on 4 vCPUs (Intel Xeon).", "r²SCAN relaxation (8 atoms, 432 k-points, spin-polarised, 5 steps): 15 s on 4 vCPUs (Intel Xeon).", "r²SCAN relaxation, 2 runs (8 atoms, 432 k-points, spin-polarised): 11 s (2 steps) and 22 s (8 steps) on 16 vCPUs (Intel Xeon).", "r²SCAN single point, 23 runs: from 5 s (8 atoms, 7×7×7 k-mesh, light settings) to 58 s (8 atoms, 7×7×7 k-mesh, spin-polarised, light settings) on 4 vCPUs (Intel Xeon), summing to 11 min.", "r²SCAN single point with band energies (8 atoms, 1,024 k-points, bands at 96 k-points, spin-polarised): 50 s on 4 vCPUs (Intel Xeon).", "Together these used 60 vCPU-minutes."]}}